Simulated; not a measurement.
{"series": "A molecule breaks one of a surface atom's bonds (the proton's relay: none; the surface: α-cristobalite SiO₂(101) with 4.9 single silanols per nm²; the site: 1; the bond: to *O (a back bond); the atom's end groups: F₃; the atom's bonds to the solid: 1; the earlier steps: 2 × HF; the reacting element: Sn)", "what_changes": "the etchant", "about": "These values are gathered from the members' own records, and the series may have further members that aren't given here. A pair of members is compared in the methods that have both. The methods disagree on it if two put it in opposite orders, each by more than any stated margin, and it's otherwise too close to tell if one is within that margin. Signs are counted likewise. A percentage is null where the mean size is within the margin. Agreement between methods doesn't show that they're right.", "quantities": [{"quantity": "the barrier from the lowest earlier minimum on the surface to the saddle, in eV", "methods_and_checks": ["Plane-wave PAW DFT on slabs in VASP 6.6.1, with no zero-point terms. A learned potential proposed the structures, r²SCAN+rVV10 converged them, and any other method is a single point on those. Where 17 saddles from the same search were set against experiments, mostly for small molecules on silicon and metals, r²SCAN+rVV10's energy from the gas was off by 0.38 eV on average (70% of their mean size), and too low in 16. Against seven measured activation energies of eliminations from silanes, halodisilanes and germanes in the gas, r²SCAN+rVV10 with zero-point terms was off by 0.18 eV on average (8%), and missed our mark on the changes between like reactions (0.28 eV off, or about 100% of their mean size). On those molecules ωB97M-V (7%) and CCSD(T) (5%) met our marks. The highest step of one atom's removal didn't predict the measured activation energies of eight whole etches of Si and SiO₂, and missed our mark. Three of those, all by halogens or their atoms, had a stage for which no path to a stable product was found, and the other five were off by 0.8 eV on average (about 80%). These checks, and any counts of repeated searches, are from calculations in our DFT code, another code. The quickest 26 of 28 steps that were searched afresh in both codes had the same sort of outcome, though in one a search found only a part of the path. Their r²SCAN+rVV10 barriers and other energies differed by a mean 0.018 eV (under 2%), and by at most 0.05 eV but for two reaction energies (0.13 and 0.28 eV), whose searches probably found different products. The other 2 weren't compared. RPBE has no dispersion term, so can put a state that dispersion binds, as it does a large adsorbed molecule, far too high. The methods' agreement is therefore also counted without it. A value “on a cluster” is a hybrid's on the slab, corrected to the named method on a cluster that is cut from it, and so isn't independent of that hybrid's."], "members": [{"member": "HCl", "note": "Only a part of the step has a saddle."}, {"member": "HF", "r²SCAN+rVV10": 0.84, "HSE06-D3(BJ)": 0.98, "rev-vdW-DF2": 0.8, "RPBE": 1.01, "ωB97M-V on a cluster": 0.93}, {"member": "H₂O", "note": "Its own record lists a doubt. Its saddle is very loose, or another motion's.", "r²SCAN+rVV10": 0.94, "HSE06-D3(BJ)": 0.82, "rev-vdW-DF2": 0.81, "RPBE": 0.61, "ωB97M-V on a cluster": 0.98}], "agreement": {"margin": 0.03, "all methods but RPBE and ωB97M-V on a cluster": {"on_each_member's_sign": {"agree": 2, "disagree": 0}, "on_each_pair's_order": {"agree": 0, "disagree": 1}}, "all methods": {"on_each_member's_sign": {"agree": 2, "disagree": 0}, "on_each_pair's_order": {"agree": 0, "disagree": 1}}, "HSE06-D3(BJ) against r²SCAN+rVV10": {"on_each_member's_sign": {"agree": 2, "disagree": 0}, "on_each_pair's_order": {"agree": 0, "disagree": 1}, "mean_difference": 0.01, "mean_absolute_difference_as_percent_of_the_mean_size": 14.6, "mean_absolute_difference_in_changes_between_members_as_percent_of_their_mean_size": 260.0}, "rev-vdW-DF2 against r²SCAN+rVV10": {"on_each_member's_sign": {"agree": 2, "disagree": 0}, "on_each_pair's_order": {"agree": 0, "disagree": 0, "too_close_to_tell": 1}, "mean_difference": -0.085, "mean_absolute_difference_as_percent_of_the_mean_size": 9.6, "mean_absolute_difference_in_changes_between_members_as_percent_of_their_mean_size": 90.0}, "RPBE against r²SCAN+rVV10": {"on_each_member's_sign": {"agree": 2, "disagree": 0}, "on_each_pair's_order": {"agree": 0, "disagree": 1}, "mean_difference": -0.08, "mean_absolute_difference_as_percent_of_the_mean_size": 28.1, "mean_absolute_difference_in_changes_between_members_as_percent_of_their_mean_size": 500.0}, "ωB97M-V on a cluster against r²SCAN+rVV10": {"on_each_member's_sign": {"agree": 2, "disagree": 0}, "on_each_pair's_order": {"agree": 1, "disagree": 0}, "mean_difference": 0.065, "mean_absolute_difference_as_percent_of_the_mean_size": 7.3, "mean_absolute_difference_in_changes_between_members_as_percent_of_their_mean_size": 50.0}}}, {"quantity": "the largest rise on the whole way from the reactants to the products, any desorption included, in eV", "methods_and_checks": ["Plane-wave PAW DFT on slabs in VASP 6.6.1, with no zero-point terms. A learned potential proposed the structures, r²SCAN+rVV10 converged them, and any other method is a single point on those. Where 17 saddles from the same search were set against experiments, mostly for small molecules on silicon and metals, r²SCAN+rVV10's energy from the gas was off by 0.38 eV on average (70% of their mean size), and too low in 16. Against seven measured activation energies of eliminations from silanes, halodisilanes and germanes in the gas, r²SCAN+rVV10 with zero-point terms was off by 0.18 eV on average (8%), and missed our mark on the changes between like reactions (0.28 eV off, or about 100% of their mean size). On those molecules ωB97M-V (7%) and CCSD(T) (5%) met our marks. The highest step of one atom's removal didn't predict the measured activation energies of eight whole etches of Si and SiO₂, and missed our mark. Three of those, all by halogens or their atoms, had a stage for which no path to a stable product was found, and the other five were off by 0.8 eV on average (about 80%). These checks, and any counts of repeated searches, are from calculations in our DFT code, another code. The quickest 26 of 28 steps that were searched afresh in both codes had the same sort of outcome, though in one a search found only a part of the path. Their r²SCAN+rVV10 barriers and other energies differed by a mean 0.018 eV (under 2%), and by at most 0.05 eV but for two reaction energies (0.13 and 0.28 eV), whose searches probably found different products. The other 2 weren't compared. RPBE has no dispersion term, so can put a state that dispersion binds, as it does a large adsorbed molecule, far too high. The methods' agreement is therefore also counted without it. A value “on a cluster” is a hybrid's on the slab, corrected to the named method on a cluster that is cut from it, and so isn't independent of that hybrid's."], "members": [{"member": "HCl", "r²SCAN+rVV10": 1.24, "HSE06-D3(BJ)": 1.0, "rev-vdW-DF2": 0.95, "RPBE": 1.15, "ωB97M-V on a cluster": 1.16}, {"member": "HF", "r²SCAN+rVV10": 1.83, "HSE06-D3(BJ)": 1.68, "rev-vdW-DF2": 1.42, "RPBE": 1.01, "ωB97M-V on a cluster": 1.75}, {"member": "H₂O", "note": "Its own record lists a doubt. In r²SCAN+rVV10 its surface after the step lies 0.22 eV above the lowest product found, so a better way to the gas may need up to that much less.", "r²SCAN+rVV10": 2.51, "HSE06-D3(BJ)": 2.27, "rev-vdW-DF2": 2.11, "RPBE": 0.94, "ωB97M-V on a cluster": 2.37}], "agreement": {"margin": 0.03, "all methods but RPBE and ωB97M-V on a cluster": {"on_each_member's_sign": {"agree": 3, "disagree": 0}, "on_each_pair's_order": {"agree": 3, "disagree": 0}}, "all methods": {"on_each_member's_sign": {"agree": 3, "disagree": 0}, "on_each_pair's_order": {"agree": 0, "disagree": 3}}, "HSE06-D3(BJ) against r²SCAN+rVV10": {"on_each_member's_sign": {"agree": 3, "disagree": 0}, "on_each_pair's_order": {"agree": 3, "disagree": 0}, "mean_difference": -0.21, "mean_absolute_difference_as_percent_of_the_mean_size": 11.3, "mean_absolute_difference_in_changes_between_members_as_percent_of_their_mean_size": 7.1}, "rev-vdW-DF2 against r²SCAN+rVV10": {"on_each_member's_sign": {"agree": 3, "disagree": 0}, "on_each_pair's_order": {"agree": 3, "disagree": 0}, "mean_difference": -0.367, "mean_absolute_difference_as_percent_of_the_mean_size": 19.7, "mean_absolute_difference_in_changes_between_members_as_percent_of_their_mean_size": 9.4}, "RPBE against r²SCAN+rVV10": {"on_each_member's_sign": {"agree": 3, "disagree": 0}, "on_each_pair's_order": {"agree": 0, "disagree": 3}, "mean_difference": -0.827, "mean_absolute_difference_as_percent_of_the_mean_size": 44.4, "mean_absolute_difference_in_changes_between_members_as_percent_of_their_mean_size": 116.5}, "ωB97M-V on a cluster against r²SCAN+rVV10": {"on_each_member's_sign": {"agree": 3, "disagree": 0}, "on_each_pair's_order": {"agree": 3, "disagree": 0}, "mean_difference": -0.1, "mean_absolute_difference_as_percent_of_the_mean_size": 5.4, "mean_absolute_difference_in_changes_between_members_as_percent_of_their_mean_size": 4.7}}}, {"quantity": "the saddle's energy from the gas, in eV", "methods_and_checks": ["Plane-wave PAW DFT on slabs in VASP 6.6.1, with no zero-point terms. A learned potential proposed the structures, r²SCAN+rVV10 converged them, and any other method is a single point on those. Where 17 saddles from the same search were set against experiments, mostly for small molecules on silicon and metals, r²SCAN+rVV10's energy from the gas was off by 0.38 eV on average (70% of their mean size), and too low in 16. Against seven measured activation energies of eliminations from silanes, halodisilanes and germanes in the gas, r²SCAN+rVV10 with zero-point terms was off by 0.18 eV on average (8%), and missed our mark on the changes between like reactions (0.28 eV off, or about 100% of their mean size). On those molecules ωB97M-V (7%) and CCSD(T) (5%) met our marks. The highest step of one atom's removal didn't predict the measured activation energies of eight whole etches of Si and SiO₂, and missed our mark. Three of those, all by halogens or their atoms, had a stage for which no path to a stable product was found, and the other five were off by 0.8 eV on average (about 80%). These checks, and any counts of repeated searches, are from calculations in our DFT code, another code. The quickest 26 of 28 steps that were searched afresh in both codes had the same sort of outcome, though in one a search found only a part of the path. Their r²SCAN+rVV10 barriers and other energies differed by a mean 0.018 eV (under 2%), and by at most 0.05 eV but for two reaction energies (0.13 and 0.28 eV), whose searches probably found different products. The other 2 weren't compared. RPBE has no dispersion term, so can put a state that dispersion binds, as it does a large adsorbed molecule, far too high. The methods' agreement is therefore also counted without it. A value “on a cluster” is a hybrid's on the slab, corrected to the named method on a cluster that is cut from it, and so isn't independent of that hybrid's."], "members": [{"member": "HCl", "note": "Only a part of the step has a saddle."}, {"member": "HF", "r²SCAN+rVV10": 0.14, "HSE06-D3(BJ)": 0.34, "rev-vdW-DF2": 0.19, "RPBE": 0.63, "ωB97M-V on a cluster": 0.33}, {"member": "H₂O", "note": "Its own record lists a doubt. Its saddle is very loose, or another motion's.", "r²SCAN+rVV10": -0.11, "HSE06-D3(BJ)": -0.12, "rev-vdW-DF2": -0.17, "RPBE": -0.02, "ωB97M-V on a cluster": 0.08}], "agreement": {"margin": 0.03, "all methods but RPBE and ωB97M-V on a cluster": {"on_each_member's_sign": {"agree": 2, "disagree": 0}, "on_each_pair's_order": {"agree": 1, "disagree": 0}}, "all methods": {"on_each_member's_sign": {"agree": 1, "disagree": 1}, "on_each_pair's_order": {"agree": 1, "disagree": 0}}, "HSE06-D3(BJ) against r²SCAN+rVV10": {"on_each_member's_sign": {"agree": 2, "disagree": 0}, "on_each_pair's_order": {"agree": 1, "disagree": 0}, "mean_difference": 0.095, "mean_absolute_difference_as_percent_of_the_mean_size": 84.0, "mean_absolute_difference_in_changes_between_members_as_percent_of_their_mean_size": 84.0}, "rev-vdW-DF2 against r²SCAN+rVV10": {"on_each_member's_sign": {"agree": 2, "disagree": 0}, "on_each_pair's_order": {"agree": 1, "disagree": 0}, "mean_difference": -0.005, "mean_absolute_difference_as_percent_of_the_mean_size": 44.0, "mean_absolute_difference_in_changes_between_members_as_percent_of_their_mean_size": 44.0}, "RPBE against r²SCAN+rVV10": {"on_each_member's_sign": {"agree": 1, "disagree": 0, "too_close_to_tell": 1}, "on_each_pair's_order": {"agree": 1, "disagree": 0}, "mean_difference": 0.29, "mean_absolute_difference_as_percent_of_the_mean_size": 232.0, "mean_absolute_difference_in_changes_between_members_as_percent_of_their_mean_size": 160.0}, "ωB97M-V on a cluster against r²SCAN+rVV10": {"on_each_member's_sign": {"agree": 1, "disagree": 1}, "on_each_pair's_order": {"agree": 1, "disagree": 0}, "mean_difference": 0.19, "mean_absolute_difference_as_percent_of_the_mean_size": 152.0, "mean_absolute_difference_in_changes_between_members_as_percent_of_their_mean_size": 0.0}}}, {"quantity": "the adsorption energy, in eV", "methods_and_checks": ["Plane-wave PAW DFT on slabs in VASP 6.6.1, with no zero-point terms. A learned potential proposed the structures, r²SCAN+rVV10 converged them, and any other method is a single point on those. Where 17 saddles from the same search were set against experiments, mostly for small molecules on silicon and metals, r²SCAN+rVV10's energy from the gas was off by 0.38 eV on average (70% of their mean size), and too low in 16. Against seven measured activation energies of eliminations from silanes, halodisilanes and germanes in the gas, r²SCAN+rVV10 with zero-point terms was off by 0.18 eV on average (8%), and missed our mark on the changes between like reactions (0.28 eV off, or about 100% of their mean size). On those molecules ωB97M-V (7%) and CCSD(T) (5%) met our marks. The highest step of one atom's removal didn't predict the measured activation energies of eight whole etches of Si and SiO₂, and missed our mark. Three of those, all by halogens or their atoms, had a stage for which no path to a stable product was found, and the other five were off by 0.8 eV on average (about 80%). These checks, and any counts of repeated searches, are from calculations in our DFT code, another code. The quickest 26 of 28 steps that were searched afresh in both codes had the same sort of outcome, though in one a search found only a part of the path. Their r²SCAN+rVV10 barriers and other energies differed by a mean 0.018 eV (under 2%), and by at most 0.05 eV but for two reaction energies (0.13 and 0.28 eV), whose searches probably found different products. The other 2 weren't compared. RPBE has no dispersion term, so can put a state that dispersion binds, as it does a large adsorbed molecule, far too high. The methods' agreement is therefore also counted without it. A value “on a cluster” is a hybrid's on the slab, corrected to the named method on a cluster that is cut from it, and so isn't independent of that hybrid's."], "members": [{"member": "HCl", "r²SCAN+rVV10": -0.46, "HSE06-D3(BJ)": -0.43, "rev-vdW-DF2": -0.41, "RPBE": -0.12, "ωB97M-V on a cluster": -0.37}, {"member": "HF", "r²SCAN+rVV10": -0.7, "HSE06-D3(BJ)": -0.63, "rev-vdW-DF2": -0.61, "RPBE": -0.38, "ωB97M-V on a cluster": -0.6}, {"member": "H₂O", "note": "Its own record lists a doubt.", "r²SCAN+rVV10": -1.05, "HSE06-D3(BJ)": -0.94, "rev-vdW-DF2": -0.98, "RPBE": -0.62, "ωB97M-V on a cluster": -0.91}], "agreement": {"margin": 0.03, "all methods but RPBE and ωB97M-V on a cluster": {"on_each_member's_sign": {"agree": 3, "disagree": 0}, "on_each_pair's_order": {"agree": 3, "disagree": 0}}, "all methods": {"on_each_member's_sign": {"agree": 3, "disagree": 0}, "on_each_pair's_order": {"agree": 3, "disagree": 0}}, "HSE06-D3(BJ) against r²SCAN+rVV10": {"on_each_member's_sign": {"agree": 3, "disagree": 0}, "on_each_pair's_order": {"agree": 3, "disagree": 0}, "mean_difference": 0.07, "mean_absolute_difference_as_percent_of_the_mean_size": 9.5, "mean_absolute_difference_in_changes_between_members_as_percent_of_their_mean_size": 13.6}, "rev-vdW-DF2 against r²SCAN+rVV10": {"on_each_member's_sign": {"agree": 3, "disagree": 0}, "on_each_pair's_order": {"agree": 3, "disagree": 0}, "mean_difference": 0.07, "mean_absolute_difference_as_percent_of_the_mean_size": 9.5, "mean_absolute_difference_in_changes_between_members_as_percent_of_their_mean_size": 6.8}, "RPBE against r²SCAN+rVV10": {"on_each_member's_sign": {"agree": 3, "disagree": 0}, "on_each_pair's_order": {"agree": 3, "disagree": 0}, "mean_difference": 0.363, "mean_absolute_difference_as_percent_of_the_mean_size": 49.3, "mean_absolute_difference_in_changes_between_members_as_percent_of_their_mean_size": 18.6}, "ωB97M-V on a cluster against r²SCAN+rVV10": {"on_each_member's_sign": {"agree": 3, "disagree": 0}, "on_each_pair's_order": {"agree": 3, "disagree": 0}, "mean_difference": 0.11, "mean_absolute_difference_as_percent_of_the_mean_size": 14.9, "mean_absolute_difference_in_changes_between_members_as_percent_of_their_mean_size": 8.5}}}, {"quantity": "the reaction energy, in eV", "methods_and_checks": ["Plane-wave PAW DFT on slabs in VASP 6.6.1, with no zero-point terms. A learned potential proposed the structures, r²SCAN+rVV10 converged them, and any other method is a single point on those. Where 17 saddles from the same search were set against experiments, mostly for small molecules on silicon and metals, r²SCAN+rVV10's energy from the gas was off by 0.38 eV on average (70% of their mean size), and too low in 16. Against seven measured activation energies of eliminations from silanes, halodisilanes and germanes in the gas, r²SCAN+rVV10 with zero-point terms was off by 0.18 eV on average (8%), and missed our mark on the changes between like reactions (0.28 eV off, or about 100% of their mean size). On those molecules ωB97M-V (7%) and CCSD(T) (5%) met our marks. The highest step of one atom's removal didn't predict the measured activation energies of eight whole etches of Si and SiO₂, and missed our mark. Three of those, all by halogens or their atoms, had a stage for which no path to a stable product was found, and the other five were off by 0.8 eV on average (about 80%). These checks, and any counts of repeated searches, are from calculations in our DFT code, another code. The quickest 26 of 28 steps that were searched afresh in both codes had the same sort of outcome, though in one a search found only a part of the path. Their r²SCAN+rVV10 barriers and other energies differed by a mean 0.018 eV (under 2%), and by at most 0.05 eV but for two reaction energies (0.13 and 0.28 eV), whose searches probably found different products. The other 2 weren't compared. RPBE has no dispersion term, so can put a state that dispersion binds, as it does a large adsorbed molecule, far too high. The methods' agreement is therefore also counted without it. A value “on a cluster” is a hybrid's on the slab, corrected to the named method on a cluster that is cut from it, and so isn't independent of that hybrid's."], "members": [{"member": "HCl", "note": "It's to the lowest product found. The path's own is +0.71 eV in r²SCAN+rVV10.", "r²SCAN+rVV10": 0.61, "HSE06-D3(BJ)": 0.47, "rev-vdW-DF2": 0.29, "RPBE": -0.58}, {"member": "HF", "note": "It's to the lowest product found. The path's own is +1.14 eV in r²SCAN+rVV10.", "r²SCAN+rVV10": 1.04, "HSE06-D3(BJ)": 0.96, "rev-vdW-DF2": 0.73, "RPBE": -0.19}, {"member": "H₂O", "note": "Its own record lists a doubt. It's to the lowest product found. The path's own is +1.47 eV in r²SCAN+rVV10.", "r²SCAN+rVV10": 1.24, "HSE06-D3(BJ)": 1.13, "rev-vdW-DF2": 0.9, "RPBE": 0.02}], "agreement": {"margin": 0.03, "all methods but RPBE": {"on_each_member's_sign": {"agree": 3, "disagree": 0}, "on_each_pair's_order": {"agree": 3, "disagree": 0}}, "all methods": {"on_each_member's_sign": {"agree": 0, "disagree": 2, "too_close_to_tell": 1}, "on_each_pair's_order": {"agree": 3, "disagree": 0}}, "HSE06-D3(BJ) against r²SCAN+rVV10": {"on_each_member's_sign": {"agree": 3, "disagree": 0}, "on_each_pair's_order": {"agree": 3, "disagree": 0}, "mean_difference": -0.11, "mean_absolute_difference_as_percent_of_the_mean_size": 11.4, "mean_absolute_difference_in_changes_between_members_as_percent_of_their_mean_size": 9.5}, "rev-vdW-DF2 against r²SCAN+rVV10": {"on_each_member's_sign": {"agree": 3, "disagree": 0}, "on_each_pair's_order": {"agree": 3, "disagree": 0}, "mean_difference": -0.323, "mean_absolute_difference_as_percent_of_the_mean_size": 33.6, "mean_absolute_difference_in_changes_between_members_as_percent_of_their_mean_size": 4.8}, "RPBE against r²SCAN+rVV10": {"on_each_member's_sign": {"agree": 0, "disagree": 2, "too_close_to_tell": 1}, "on_each_pair's_order": {"agree": 3, "disagree": 0}, "mean_difference": -1.21, "mean_absolute_difference_as_percent_of_the_mean_size": 126.0, "mean_absolute_difference_in_changes_between_members_as_percent_of_their_mean_size": 6.3}}}]}